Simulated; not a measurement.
{"material": "amorphous B₆₄Si₁₉Al₁₇ oxynitride with 50% N", "nominal_atomic_percent": {"Al": 7.47, "B": 28.12, "N": 28.03, "O": 28.03, "Si": 8.35}, "how_its_cells_were_made": "The learned potential PET-MAD-S 1.6 cooled 6 melts of about 99 atoms (starting temperature 3200 to 4200 K) at 88 to 120 K/ps, with its pressure corrected to DFT's, to 45% of their starting temperature, and then to 300 K in a few ps. VASP, in r²SCAN+rVV10 without spin, then relaxed each glass's atoms and volume at 0 K. Springs kept the hot anions from pairing. So fast a quench leaves more disorder than a real glass has, and the composition may really crystallise or unmix.", "caution": "Some of these results are doubtful; see the notes after them.", "cell": "Number 6 of 6. One cell's values scatter about the glass's.", "atoms_in_the_cell": {"Al": 8, "B": 28, "N": 28, "O": 28, "Si": 8}, "structure": {"method": "A learned potential's quench, last relaxed in r²SCAN+rVV10 by our DFT code.", "cubic_cell_side_angstrom": 10.318, "positions_angstrom": {"Al": [[1.26, 8.81, 4.81], [6.63, 7.01, 5.07], [9.33, 7.47, 6.05], [2.9, 7.03, 3.18], [0.32, 3.05, 3.64], [3.38, 2.26, 3.35], [1.63, 1.5, 5.78], [6.31, 8.09, 0.6]], "B": [[9.57, 5.88, 9.22], [9.89, 2.2, 0.94], [7.28, 9.02, 6.5], [2.13, 9.66, 7.34], [5.6, 4.74, 6.57], [5.29, 0.57, 1.03], [8.2, 6.72, 2.71], [9.07, 7.9, 1.47], [5.04, 5.64, 1.83], [2.74, 0.17, 0.71], [4.29, 3.48, 8.41], [0.67, 7.75, 8.09], [0.02, 3.83, 6.14], [1.14, 5.86, 4.91], [0.55, 6.35, 1.71], [8.52, 1.64, 9.23], [5.8, 8.06, 8.16], [3.11, 7.51, 8.55], [2.96, 1.19, 9.0], [7.65, 1.16, 7.03], [4.02, 3.11, 5.87], [7.57, 9.7, 8.78], [1.47, 6.16, 9.87], [4.12, 0.76, 5.39], [1.7, 3.06, 1.5], [8.49, 3.94, 0.03], [9.26, 10.19, 0.4], [8.05, 4.96, 6.71]], "N": [[3.76, 2.34, 9.15], [5.22, 4.22, 1.68], [9.92, 0.84, 1.26], [4.53, 3.79, 7.0], [4.39, 6.09, 3.0], [5.81, 8.5, 3.95], [2.03, 8.3, 7.95], [9.13, 2.62, 10.11], [5.34, 5.72, 5.56], [4.58, 7.38, 8.45], [4.0, 3.54, 4.53], [4.21, 0.71, 3.95], [3.0, 2.83, 1.56], [8.61, 5.11, 9.58], [4.64, 4.43, 9.44], [9.45, 6.61, 1.97], [7.66, 7.99, 2.0], [0.54, 7.08, 5.14], [1.48, 10.05, 6.13], [0.39, 3.14, 1.79], [6.69, 8.61, 9.19], [2.77, 6.51, 9.56], [9.82, 8.91, 0.86], [0.42, 6.58, 8.95], [5.28, 6.61, 0.75], [5.63, 1.93, 0.95], [7.54, 10.1, 7.37], [8.4, 0.23, 9.64]], "O": [[2.08, 9.92, 1.75], [7.65, 6.21, 3.78], [8.01, 2.04, 8.02], [6.85, 4.42, 7.06], [8.08, 6.25, 6.3], [3.01, 8.51, 4.15], [1.46, 7.13, 2.31], [0.78, 2.81, 6.55], [3.48, 1.8, 6.1], [7.72, 0.22, 3.48], [4.11, 0.0, 0.65], [6.14, 9.82, 1.49], [2.51, 5.81, 4.55], [9.28, 2.25, 4.26], [0.47, 4.53, 4.88], [9.22, 4.23, 6.75], [2.9, 0.3, 7.98], [1.01, 5.53, 0.7], [7.28, 1.59, 5.76], [9.89, 8.25, 7.48], [6.26, 8.13, 6.83], [8.03, 8.55, 5.44], [2.09, 0.82, 10.05], [6.85, 2.68, 3.37], [0.29, 9.52, 3.55], [7.8, 3.91, 1.24], [1.7, 2.05, 4.07], [4.45, 9.88, 5.95]], "Si": [[4.2, 5.2, 4.43], [7.79, 1.68, 4.23], [4.45, 6.1, 9.67], [4.43, 9.35, 4.36], [4.39, 3.18, 0.41], [0.47, 9.86, 2.01], [6.88, 9.29, 2.93], [6.49, 3.17, 1.87]]}}, "density": {"method": "The volume that VASP's r²SCAN+rVV10 gave after the learned potential's quench.", "known_error": "It was 4% from the measured density (root mean square) in 45 oxide glasses and dense films.", "g_per_cm3": 2.39}, "thermal_conductivity": {"method": "Calculated by the harmonic theory of Allen and Feldman, in r²SCAN+rVV10 without spin, by our plane-wave PAW DFT code. That relaxed the cell's atoms again at its volume, to 0.003 eV/Å, and found its force constants by perturbation theory, at 500 eV and Γ. They were interpolated to 4×4×4 wavevectors, with the long-ranged forces of the Born charges. A mode's diffusivity sums its couplings to the others by the heat flux, and we gave that sum's delta function a Gaussian's standard deviation of 2 meV, which is four spacings of the lower half of the modes. The modes have Bose–Einstein statistics, and the structure is frozen at every temperature. Anharmonicity, the long free paths of sound waves, any electrons' heat and a film's interfaces are left out.", "known_error": "It usually reads low, and it failed its check on films. For about 55 bulk oxide glasses at room temperature, it gave a median 0.8 of the measured value, and 0.65 to 1.1 for eight in ten. About a quarter of those were measured as diffusivities, which we multiplied by our own heat capacities. For 19 oxide and nitride films the median was 0.8 too, but that range was 0.5 to 1.6, and it predicted the changes between one laboratory's films no better than assuming none. In–Zn and In–Ga–Zn oxides read 0.45 to 0.75, and no oxide of Hf or Zr could be checked. Other temperatures are nearly unchecked, and the cold values can be much lower still, as Si₃N₄'s was at 100 K.", "at_300_k_w_per_m_k": 0.998, "along_x_y_and_z_at_300_k_w_per_m_k": [1.03, 1.0, 0.956], "by_temperature_w_per_m_k": {"100 K": 0.403, "150 K": 0.607, "200 K": 0.768, "250 K": 0.896, "300 K": 0.998, "400 K": 1.15, "500 K": 1.24, "600 K": 1.31}}, "dielectric_response": {"method": "Perturbation theory in r²SCAN+rVV10 by our DFT code, on a shifted 2×2×2 mesh, with the ions' part from the harmonic modes at Γ. One soft mode can dominate that part in a cell.", "known_error": "These weren't themselves checked against measurements. In 356 oxide cells both constants were a median 2% above those of a method in VASP, whose static constant erred by about 25% against measured oxides. That one was 1.6 to 1.8 times too high for five of nine films with much La or Zr, and only 0.4 to 0.6 of the four highest measured constants, those of Nb₂O₅, SrTa₂O₆, LaLuO₃ and a bismuth borate.", "electronic_dielectric_constant": 3.05, "static_dielectric_constant": 5.51, "mean_born_charges_e": {"Al": 2.79, "B": 2.11, "N": -2.04, "O": -1.78, "Si": 3.22}}, "notes_on_the_results": {"caution": ["In this cell, as last relaxed in r²SCAN+rVV10 by our DFT code, boron has only two neighbours within 2 Å at 2 of 28 sites. The learned potential's fast quench often leaves such atoms, which a real glass needn't have. In r²SCAN+rVV10, cells with them typically have a harmonic mode at 1,800 to 2,100 cm⁻¹, which cells without them lack."]}, "run_times": ["r²SCAN+rVV10 relaxation, perturbation theory with a field and Allen–Feldman sums in our DFT code (100 atoms): 295 s on 16 vCPUs (AMD EPYC)."]}